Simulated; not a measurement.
{"formula": "Mg3FeO4", "space_group": "P2_1/m", "property": "lattice thermal conductivity", "of": {"temperature_K": 300}, "method": {"name": "the phonons' Boltzmann equation with three-phonon, four-phonon and isotope scattering but none by spins, and wave-like tunnelling between branches, on forces from r²SCAN+U", "program": "The DFT code, phono3py 4.13 and FourPhonon 1.3, with our own scripts for the force constants", "known_error": "Our test against measurement left out runs that failed such a check."}, "notes": ["The forces are those of the antiferromagnetic state that was calculated, at 0 K. Heat that the spins carry is left out, and so is their scattering of phonons. That scattering would lower the lattice's part, above all where the spins are disordered. In our test at 300 K, MnF₂, MnO and MnTe, and NiO and Fe₂O₃ with a U, came out at 0.7 to 1.4 times their measured conductivities, but Cr₂O₃ at 3.4 times.", "An element's sites are numbered in the order in which the structure lists them.", "Wavevectors q are in the reciprocal axes of the conventional cell.", "The remaining notes are on the crystal's structure and ground state.", "The crystal's structure is within 0.1 Å of space group C2/m.", "In our tests on oxides, the gap in r²SCAN with a U missed measured ones by 0.5 eV on average, and was about as often too wide as too narrow.", "r²SCAN+U can choose the wrong magnetic order, or give one to a crystal that really has none.", "With a U, an order of the d orbitals can distort a crystal far more than it really does."], "caution": "Some of these results are doubtful; see the notes after them.", "structure": {"cell": {"a": 5.155, "b": 3.009, "c": 10.059, "beta": 101.44}, "sites": [["Mg", "2e", 0.0096, 0.25, 0.2461], ["Mg", "2e", 0.2498, 0.25, 0.0001], ["Mg", "2e", 0.4898, 0.25, 0.7544], ["Fe", "2e", 0.7477, 0.25, 0.5002], ["O", "2e", 0.1073, 0.25, 0.6338], ["O", "2e", 0.3923, 0.25, 0.3652], ["O", "2e", 0.6304, 0.25, 0.1228], ["O", "2e", 0.8697, 0.25, 0.8771]], "relaxed_in": "r²SCAN+U (U = 2.5 eV on Fe)", "starting_structure": "a calculated one from the Materials Project"}, "values": {"conductivity_W_per_m_K": null}, "ground_state": {"method": "r²SCAN+U", "program": "dft", "energy_above_hull_meV_per_atom": 12, "magnetic_order": "antiferromagnetic"}, "notes_on_the_results": {"notes": ["Those differ slightly, which adds to the error of any difference between the runs, and can by itself fail a check.", "The conductivity isn't settled, since the fitted force constants miss the harmonic forces by 13.0%, where the limit is 5%. That is a failure of the fit, which in a magnet or a metal can come of the electrons changing their state as the atoms move.", "The fitted force constants miss the cubic forces by 32.5%, where the limit is 25%. That is a failure of the fit, which in a magnet or a metal can come of the electrons changing their state as the atoms move. The solution itself came to 14.0 W/(m K), as a mean over directions. That and the figures below may be far off, and count as no values. The force constants were fitted to the forces in 46 randomly displaced supercells, with Born charges found by perturbation theory with PBEsol+U, on the crystal as relaxed in that, with a U of 3.5 eV on Fe.", "By direction, the solution came to 16.4 W/(m K) along a, 16.7 along b and 8.70 along c.", "The heat capacity is 3.31 MJ/(m³ K). In displacements as large as classical thermal motion's, the cubic forces are 14% of the harmonic ones. The strongest bonds set that figure, which says little of a loosely held atom. Over all the modes, most of which carry little heat, the phonons' widths are on average 1.3% of their frequencies. Four-phonon collisions make 2% of the scattering of those that carry the heat.", "Half of the heat is carried by phonons below 151 cm⁻¹, and nine tenths below 366, in a spectrum that reaches 694. Half is carried by free paths of over 13 nm, in modes that hold 2.4% of the heat capacity. Half is carried by phonons that are faster than 4.3 km/s, and half by those that live longer than 3.0 ps. These medians follow whichever modes still carry the heat, so more scattering can raise them.", "By frequency, in steps of 50 cm⁻¹ from zero, the shares of the heat are 10, 26, 14, 9, 9, 13, 9, 4 and 4%, with 4% above 450. By branch, counted from the lowest at each wavevector, the first 6 carry 9, 24, 15, 3, 4 and 2%, and the other 42 together 43%.", "These are the 8 modes with the largest shares of the heat on this mesh of 455 wavevectors, each with its number of equivalent wavevectors, its frequency, speed and lifetime, and their joint share: branch 2 at q = (0, 1/13, 0), ×2, 45 cm⁻¹, 5.3 km/s, 100 ps, 5.0%; branch 3 at q = (0, 0, 1/5), ×2, 61 cm⁻¹, 9.1 km/s, 46 ps, 4.9%; branch 2 at q = (0, 1/13, 1/5), ×4, 54 cm⁻¹, 4.8 km/s, 32 ps, 2.1%; branch 2 at q = (1/7, 0, 0), ×2, 47 cm⁻¹, 4.9 km/s, 36 ps, 1.7%; branch 2 at q = (1/7, 1/13, 0), ×4, 63 cm⁻¹, 4.9 km/s, 19 ps, 1.4%; branch 3 at q = (1/7, 0, −1/5), ×2, 85 cm⁻¹, 7.9 km/s, 12 ps, 1.3%; branch 3 at q = (0, 1/13, 0), ×2, 68 cm⁻¹, 7.3 km/s, 13 ps, 1.3%; branch 3 at q = (0, 1/13, 1/5), ×4, 90 cm⁻¹, 7.6 km/s, 7.8 ps, 1.3%. The modes nearest Γ also stand for the longer waves that the mesh misses, so their shares, and those of the lowest frequencies, depend on the mesh.", "It would be 2% higher without four-phonon scattering, 4% higher with one isotope of each element, and 3% lower by relaxation times, which treat every collision as resisting the flow. Tunnelling between modes gives 6% of it, or 0.82 W/(m K), which is left out of the shares of the heat above. Our own correction for the longest sound waves, which phono3py's mesh samples poorly, gives 10% of the conductivity. In grains of 100 nm, whose walls scatter every phonon, it is 10.5 W/(m K), or 75% as much. That includes 0.82 W/(m K) of tunnelling, which was calculated again with the walls' scattering added to the modes' widths. Of the heat in those grains, tunnelling aside, half is carried below 216 cm⁻¹ and nine tenths below 401, and the lowest three branches carry 33%. With tunnelling, the conductivity within such a grain is 13.3 W/(m K) along a, 12.7 along b and 5.55 along c. Tunnelling isn't calculated again for the mean values without four-phonon scattering and with one isotope of each element, but is held at 0.82 W/(m K).", "By the fitted force constants, the lowest optical mode at Γ is 139 cm⁻¹, moving the atoms mostly along a, with 53% of its kinetic energy on Mg (27% on Mg3 and 26% on Mg1) and 47% on O (19% on O1 and 18% on O2); and the lowest mode of the waves that double the cell, at q = (0, 0, 1/2), is 55 cm⁻¹, moving the atoms mostly along a, with 56% of its kinetic energy on Mg (21% on Mg2 and 17% on Mg3) and 44% on O (13% on O4 and 13% on O3). A mode can be low because its atoms are heavy, so these shares needn't show which atom is held most loosely.", "This cell is nearly made up of copies of a smaller one, whose branches it folds together, so tunnelling's share isn't settled. In our test, on structures that a learned potential relaxed and with its forces, practically pure MgO, Si and AlN in cells of 16 to 64 atoms got 11 to 25% less conductivity than in their own cells, and up to 22% of it counted as tunnelling, against under 1%. The crystal is taken as perfectly ordered, and any mixing of its elements on one kind of site, as in a solid solution, would usually lower the conductivity, and greatly if their masses differ widely.", "A separate calculation of its harmonic spectrum, by frozen waves, found no imaginary mode at its own wavevectors.", "The remaining notes are on the crystal's structure and ground state.", "The crystal's relaxation began in space group C2/m with 8 atoms in the primitive cell, and didn't keep that symmetry.", "The lowest calculated mixture of competing phases rests on the fitted energy of Fe, with which that metal's compounds are usually off by 0.1 eV for each of its atoms, and seldom by over 0.3. Alloys and other metal-rich compounds of Fe are left out in r²SCAN+U, and one of them might lower the mixture."]}, "run_times": {"this_property": ["Drawing of randomly displaced supercells: 4 s on 4 vCPUs (AMD EPYC).", "r²SCAN+U single point, 48 runs (spin-polarised): from 67 s (160 atoms, 1 k-point) to 10 min (160 atoms, 2×2×2 k-mesh) on 16 vCPUs, summing to 2.3 h.", "r²SCAN+U single point, with its SCF unconverged, 2 runs (spin-polarised): 12 min (96 atoms, 2×2×2 k-mesh) and 12 min (128 atoms, 4 k-points) on 16 vCPUs (AMD EPYC).", "r²SCAN+U single point, 2 runs (spin-polarised): 30 min (96 atoms, 2×2×2 k-mesh) and 36 min (128 atoms, 4 k-points) on 32 vCPUs (AMD EPYC).", "PBEsol+U single point, 2 runs (32 atoms, 32 k-points, spin-polarised): 20 to 34 s each on 16 vCPUs (AMD EPYC).", "PBEsol+U search for the lowest filling of the orbitals (32 atoms, 10 k-points, spin-polarised, light settings): 6.6 min on 4 vCPUs (AMD EPYC).", "PBEsol+U relaxation, 2 runs (32 atoms, spin-polarised): 35 s (126 k-points, 2 steps) and 60 s (32 k-points, 10 steps) on 16 vCPUs (AMD EPYC).", "PBEsol+U single point with band energies, 2 runs (32 atoms, 126 k-points, spin-polarised): 33 s (bands at 47 k-points) and 49 s (bands at 109 k-points) on 16 vCPUs (AMD EPYC).", "PBEsol+U DFPT permittivity and Born charges with their ground state (32 atoms, 48 k-points, 48-point k-mesh for the field's response in a reduced basis, spin-polarised): 7.0 min on 16 vCPUs (AMD EPYC).", "phono3py and FourPhonon, phonon Boltzmann transport with three-phonon scattering and randomly sampled four-phonon processes, after a fit of force constants to given forces (16 atoms, 455 three-phonon q-points): 8.5 min on 16 vCPUs (AMD EPYC).", "Together these used 84 vCPU-hours."]}}